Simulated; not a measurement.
{"formula": "Ca3Au2Ga7", "space_group": "R-3m", "property": "optical response and colour of a metal", "method": {"name": "r²SCAN", "program": "dft", "known_error": "In our tests on 21 metals, its reflectance near 633 nm missed the measured one by 4 percentage points in the median, but by 19 to 28 in copper, TiN and AuAl₂, and in an earlier test by 38 in VN."}, "notes": ["The spectrum is that of independent particles, without local fields or spin–orbit coupling. The free electrons' damping isn't calculated, but taken as 0.1 eV. The transitions between bands are smeared by 0.1 eV, and their lifetimes, which would smooth peaks and dips, are left out.", "A reflectance is a flat surface's at normal incidence, and the colour is that of its mirror reflection in daylight. They and ε are means over polarisations. The film is free-standing and has that mean ε, and the sunlight is AM1.5G. The sphere is far smaller than the wavelength, and a value for a range is a mean over photon energy.", "The lowest plasmon is taken as the first energy at which ε₁ rises through zero with an ε₂ under 2, or under 5 if that zero is sharp. The strongest peak of energy loss can lie far higher. Over 8 eV ε₁ often grazes zero, so the plasmon can be many eV wide, and another zero could have counted. Its energy hasn't been tested against measurement."], "structure": {"cell": {"a": 5.558, "c": 26.436}, "sites": [["Ca", "3a", 0, 0, 0], ["Ca", "6c", 0, 0, 0.1433], ["Au", "6c", 0, 0, 0.338], ["Ga", "3b", 0, 0, 0.5], ["Ga", "18h", 0.1607, 0.8393, 0.2504]], "relaxed_in": "r²SCAN", "starting_structure": "a calculated one from the Alexandria database"}, "values": {"unscreened_plasma_energy_of_free_electrons_eV": 5.41, "least_unscreened_plasma_energy_over_polarisations_eV": 4.41, "polarisation_of_plasmon_and_onset": "across c", "lowest_plasmon_eV": 12.75, "interband_onset_eV": null, "reflectance_percent": {"450 nm": 59, "550 nm": 67, "633 nm": 69, "650 nm": 68}, "permittivity_at_633_nm": {"ε1": -13, "ε2": 23}, "interband_ε2": {"0.5 eV": 91, "0.75 eV": 54, "1 eV": 35, "1.25 eV": 34, "1.5 eV": 31, "2 eV": 22, "3 eV": 12, "5 eV": 5.5}, "plasmonic_quality_−ε1/ε2_at_633_nm": 0.58, "colour_CIELAB": {"L*": 85, "a*": -1, "b*": 6, "C*": 6}, "sunlight_absorbed_by_an_opaque_piece_percent": 30, "daylight_through_a_10_nm_film_percent": 22, "width_of_hyperbolic_range_eV": 0.0, "absorption_of_a_small_sphere_in_water_um2_per_um3": {"400 to 700 nm": 16, "700 to 1350 nm": 3.8}, "mean_interband_ε2_from_800_to_2500_nm": 46}, "ground_state": {"method": "r²SCAN", "program": "dft", "energy_above_hull_meV_per_atom": 106, "magnetic_order": "none"}, "notes_on_the_results": {"notes": ["The free electrons' plasma energy is 5.41 eV (5.8 across c and 4.4 along c). The plasmon is given for light polarised across c, where the crystal conducts best. With the transitions between bands, the lowest plasmon lies at 12.75 eV, where that polarisation's ε₁ rises through zero and ε₂, with the free electrons' part, is 0.53.", "For light polarised across c, the ε₂ of the transitions between bands is already over 1 at 0.3 eV, the lowest energy that is looked at, so no onset is given. A clear window, in which it stays under 1 just above the plasmon, is looked for only where the plasmon lies under 5 eV.", "At 633 nm, depending on the polarisation, it reflects 68% across c and 71% along c, a contrast of 3 points.", "The absorption of a small sphere of it in water has no strong, clear peak between 0.5 and 5 eV, but rises to 97 μm² per μm³ by 5 eV. The sphere's plasmon needs ε₁ near −3.5 and a small ε₂."]}, "run_times": {"this_property": ["r²SCAN single point with independent-particle optics (12 atoms, 256 k-points, 165 bands, k·p interpolation between the k-points): 4.2 min on 4 vCPUs (Intel Xeon)."]}}